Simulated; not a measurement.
{"formula": "TiCoNi2", "space_group": "P4/mmm", "property": "orbital make-up of the electronic states", "method": {"name": "r²SCAN, with Löwdin's projections of the states", "program": "our DFT code", "known_error": "In our tests on 61 crystals, our DFT code and VASP agreed within 0.05 eV on a centre and 1 point on a share nine times in ten, but another choice of orbitals often changes a share by 10 to 60% of itself, and typically moves a centre by 0.1 eV, or by 0.3 for an early metal's d and 0.7 for a metal's p."}, "notes": ["Our DFT code projects the states on free atoms' orbitals, made orthogonal by Löwdin's method, and our own script averages over energy, so counts and shares are approximate.", "A shell's centre is the mean energy of the middle 80% of its filled states, over all its element's atoms, and its marks are the means around their 10% and 90% points. Its count includes its share of the bonds, so a formally empty shell has one too.", "Energies are from the Fermi level, and states are counted down to −12 eV, or −17 for Ti 3d. A shell may have gaps between its marks, so its centre is a mean and needn't be a level. Weight in a distant band can pull a mark far out, and the centre too.", "Densities of states are of both spins, and are converged to about 5%, except beside narrow peaks and in dips. Those at the Fermi level are averaged over about 0.1 eV, so beside a steep edge they take in its tail.", "The rest of the states lies in shells that aren't named, such as most elements' outer s, or in no orbital, as between the atoms. Most metals' empty p shells aren't projected on, so their neighbours' counts and shares take in part of that weight.", "The remaining notes are on the crystal's structure and ground state.", "r²SCAN puts the magnetic metals Cr, Fe and Co too low in energy beside many of their compounds, so one that has been made can seem unstable, most of all where that element is among its competing phases.", "r²SCAN can give a metal moments that are too large, or that the real one lacks, and can choose the wrong order."], "structure": {"cell": {"a": 3.524, "c": 3.665}, "sites": [["Ti", "1a", 0, 0, 0], ["Co", "1c", 0.5, 0.5, 0], ["Ni", "2e", 0, 0.5, 0.5]], "relaxed_in": "r²SCAN", "starting_structure": "a calculated one from the Alexandria database"}, "values": {"filled_shells": {"Ti 3d": {"electrons_per_atom": 3.0, "centre_eV": -2.86, "lower_mark_eV": -4.8, "upper_mark_eV": -1.0}, "Co 3d": {"electrons_per_atom": 7.9, "centre_eV": -2.15, "lower_mark_eV": -4.0, "upper_mark_eV": -0.8}, "Ni 3d": {"electrons_per_atom": 8.8, "centre_eV": -2.48, "lower_mark_eV": -4.1, "upper_mark_eV": -1.1}}, "states_at_the_fermi_level_per_eV_per_atom": 0.43, "mean_states_per_eV_per_atom_in_ranges_from_the_fermi_level": {"−1.5 to 0 eV": 1.2, "−0.3 to 0 eV": 0.29, "0 to 0.3 eV": 0.59, "0 to 1.5 eV": 1.07}, "shares_at_the_fermi_level_percent": {"Ni 3d": 48, "Co 3d": 39, "Ti 3d": 7, "the rest": 6}, "states_at_the_fermi_level_per_eV_per_atom_of_its_element": {"Ti 3d": 0.11, "Co 3d": 0.68, "Ni 3d": 0.41}}, "ground_state": {"method": "r²SCAN", "program": "our DFT code", "energy_above_hull_meV_per_atom": 34, "magnetic_order": "ferromagnetic"}, "notes_on_the_results": {"notes": ["Within 1.5 eV of the Fermi level the density of states, per eV and atom and averaged over about 0.1 eV, is highest (2.20) at the lower end of that range. Within 1.5 eV of the Fermi level it is lowest (0.19) at +0.50 eV."]}, "run_times": {"this_property": ["Our DFT code, r²SCAN single point with density of states (4 atoms, 10×10×10 k-mesh, 6,498-point k-mesh for the density of states, spin-polarised): 61 s on 4 vCPUs (AMD EPYC)."]}}